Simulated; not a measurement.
{"formula": "K3La3SnS8", "space_group": "R-3m", "property": "Bader charges", "method": {"name": "r²SCAN+rVV10, with Bader's analysis of the density", "program": "our DFT code", "known_error": "In our tests on over 100 crystals, our DFT code's and VASP's mean charges of an element differed by 0.01 e in the median, and by about 0.3 e at most, in perchlorates, where our DFT code's match a calculation with all the electrons."}, "notes": ["Sites are numbered by element in the order of the structure's list, and are given only where an element's atoms differ by 0.05 e or more.", "A Bader charge is not an oxidation state: in a salt it's usually smaller, and in an alloy it also counts how the atoms share the space.", "Our own script averages the atoms' charges, and gives any maximum of the density on a bond between two like atoms of a non-metal or metalloid to those atoms.", "The values leave out spin–orbit coupling.", "The remaining notes are on the crystal's structure and ground state.", "The gap in r²SCAN+rVV10 is typically 20 to 30% too narrow, by our tests."], "values": {"mean_charges_e": {"K": 0.82, "La": 1.93, "Sn": 1.69, "S": -1.24}, "charges_of_unlike_sites_e": {"S1": -1.35, "S2": -1.21}, "mean_basin_volumes_Å3": {"K": 21.7, "La": 21.6, "Sn": 15.4, "S": 34.9}}, "structure": {"cell": {"a": 8.324, "c": 22.122}, "sites": [["K", "9d", 0.5, 0, 0.5], ["La", "9e", 0.5, 0, 0], ["Sn", "3a", 0, 0, 0], ["S", "6c", 0, 0, 0.2629], ["S", "18h", 0.151, 0.849, 0.0662]], "relaxed_in": "r²SCAN+rVV10", "starting_structure": "a calculated one from the Alexandria database"}, "ground_state": {"method": "r²SCAN+rVV10", "program": "our DFT code", "energy_above_hull_meV_per_atom": 65, "magnetic_order": "none"}, "notes_on_the_results": {"notes": ["The basins leave out 4% of the cell, where the density is under 0.001 electrons per bohr³."]}, "run_times": {"this_property": ["Our DFT code, r²SCAN+rVV10 single point with Bader charges (15 atoms, 108 k-points): 75 s on 4 vCPUs (Intel Xeon)."]}}